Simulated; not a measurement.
{"series": "Zr through sheets with a six-atom hole (one ring)", "what_changes": "the sheet", "about": "These values are gathered from the members' own records, and the series may have further members that aren't given here. A pair of members is compared in the methods that have both. The methods disagree on it if two put it in opposite orders, each by more than any stated margin, and it's otherwise too close to tell if one is within that margin. Signs are counted likewise. A percentage is null where the mean size is within the margin. Agreement between methods doesn't show that they're right.", "quantities": [{"quantity": "the barrier for one neutral atom to pass through, from where it lands on the upper face (0 where it falls into the opening; a low one can hide a deep trap, as it leaves out the energy to get away), in eV", "methods_and_checks": ["Plane-wave PAW DFT in our DFT code, on a neutral, free-standing sheet. r²SCAN+rVV10 (in TaS₂ and NbS₂, rev-vdW-DF2) relaxed the minima and paths, which the learned potential PET-MAD-S 1.6 proposed, and the other functionals are single points at its structures. The barriers are unchecked, as we found no measured one for a metal's passage through a known opening. Against related measurements, mostly on supported sheets or bulk crystals, r²SCAN+rVV10 missed two of our marks. Taking a top under the free atom's energy plus 0.3 eV as passable, it gave 4 of 5 reported outcomes (3 of them inferred with DFT's help), but not the only one that was blocked, Au at bilayer silica. For K on graphene it gave a binding 46% (0.46 eV) stronger, and a height just over 7% lower, than those on graphite, against marks of 25% and 7%. It met our marks on 6 bond lengths in graphene's holes (1.2% off on average; 4 are EXAFS fits of N-doped carbon powders) and on adatoms' sites and magnetism (5 of 6 right, but not Co's site). The search can miss a lower path or minimum. A second one, with other random starts and twice the effort, moved 5 of 58 random cases' barriers by over 0.1 eV: one down by 0.4 eV (53%), and four up by 8 to 14%. Another learned potential led DFT to a barrier over 0.1 eV lower in 2 of 27 (by 4 to 5%), and to such a deeper minimum in 1 of 28 (by 7% of its binding). Cells about twice as large moved 10 barriers by 0.05 eV on average (1.5% of their mean, but 45% of the smallest), and their binding energies by up to 7%, though the cases that depend most on the k-mesh weren't among them. In 4 cases VASP, on the same structures, differed by up to 0.02 eV in the barrier (at most 8%) and up to 0.13 eV in the binding energy (29% of that one)."], "members": [{"member": "graphene", "note": "From above the atom relaxes as far as it does from below, so no barrier was found on the way in. What holds it back is the depth of its minimum. In r²SCAN+rVV10 the opening holds the atom 8.1 eV more tightly than the perfect sheet does, so getting away costs more than passing.", "r²SCAN+rVV10": 0.0}, {"member": "monolayer h-BN", "note": "From above the atom relaxes as far as it does from below, so no barrier was found on the way in. What holds it back is the depth of its minimum. In r²SCAN+rVV10 the opening holds the atom 7.1 eV more tightly than the perfect sheet does, so getting away costs more than passing.", "r²SCAN+rVV10": 0.0}]}, {"quantity": "the atom's binding energy in the deepest minimum that was found at the opening with the sheet's atoms in their places, from the free atom (positive where it binds), in eV", "methods_and_checks": ["Plane-wave PAW DFT in our DFT code, on a neutral, free-standing sheet. r²SCAN+rVV10 (in TaS₂ and NbS₂, rev-vdW-DF2) relaxed the minima and paths, which the learned potential PET-MAD-S 1.6 proposed, and the other functionals are single points at its structures. The barriers are unchecked, as we found no measured one for a metal's passage through a known opening. Against related measurements, mostly on supported sheets or bulk crystals, r²SCAN+rVV10 missed two of our marks. Taking a top under the free atom's energy plus 0.3 eV as passable, it gave 4 of 5 reported outcomes (3 of them inferred with DFT's help), but not the only one that was blocked, Au at bilayer silica. For K on graphene it gave a binding 46% (0.46 eV) stronger, and a height just over 7% lower, than those on graphite, against marks of 25% and 7%. It met our marks on 6 bond lengths in graphene's holes (1.2% off on average; 4 are EXAFS fits of N-doped carbon powders) and on adatoms' sites and magnetism (5 of 6 right, but not Co's site). The search can miss a lower path or minimum. A second one, with other random starts and twice the effort, moved 5 of 58 random cases' barriers by over 0.1 eV: one down by 0.4 eV (53%), and four up by 8 to 14%. Another learned potential led DFT to a barrier over 0.1 eV lower in 2 of 27 (by 4 to 5%), and to such a deeper minimum in 1 of 28 (by 7% of its binding). Cells about twice as large moved 10 barriers by 0.05 eV on average (1.5% of their mean, but 45% of the smallest), and their binding energies by up to 7%, though the cases that depend most on the k-mesh weren't among them. In 4 cases VASP, on the same structures, differed by up to 0.02 eV in the barrier (at most 8%) and up to 0.13 eV in the binding energy (29% of that one)."], "members": [{"member": "graphene", "r²SCAN+rVV10": 9.99, "HSE06+rVV10": 10.45, "rev-vdW-DF2": 11.14, "RPBE": 10.35}, {"member": "monolayer h-BN", "r²SCAN+rVV10": 8.1, "HSE06+rVV10": 8.23, "rev-vdW-DF2": 8.24, "RPBE": 7.63}], "agreement": {"margin": 0.1, "all methods": {"on_each_member's_sign": {"agree": 2, "disagree": 0}, "on_each_pair's_order": {"agree": 1, "disagree": 0}}, "HSE06+rVV10 against r²SCAN+rVV10": {"on_each_member's_sign": {"agree": 2, "disagree": 0}, "on_each_pair's_order": {"agree": 1, "disagree": 0}, "mean_difference": 0.295, "mean_absolute_difference_as_percent_of_the_mean_size": 3.3, "mean_absolute_difference_in_changes_between_members_as_percent_of_their_mean_size": 17.5}, "rev-vdW-DF2 against r²SCAN+rVV10": {"on_each_member's_sign": {"agree": 2, "disagree": 0}, "on_each_pair's_order": {"agree": 1, "disagree": 0}, "mean_difference": 0.645, "mean_absolute_difference_as_percent_of_the_mean_size": 7.1, "mean_absolute_difference_in_changes_between_members_as_percent_of_their_mean_size": 53.4}, "RPBE against r²SCAN+rVV10": {"on_each_member's_sign": {"agree": 2, "disagree": 0}, "on_each_pair's_order": {"agree": 1, "disagree": 0}, "mean_difference": -0.055, "mean_absolute_difference_as_percent_of_the_mean_size": 4.6, "mean_absolute_difference_in_changes_between_members_as_percent_of_their_mean_size": 43.9}}}]}